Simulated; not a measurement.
{"formula": "Y11Cu4Al9", "space_group": "Cmmm", "property": "Bader charges", "method": {"name": "r²SCAN, with Bader's analysis of the density", "program": "our DFT code", "known_error": "In our tests on over 100 crystals, our DFT code's and VASP's mean charges of an element differed by 0.01 e in the median, and by about 0.3 e at most, in perchlorates, where our DFT code's match a calculation with all the electrons."}, "notes": ["Sites are numbered by element in the order of the structure's list, and are given only where an element's atoms differ by 0.05 e or more.", "A Bader charge is not an oxidation state: in a salt it's usually smaller, and in an alloy it also counts how the atoms share the space.", "Our own script averages the atoms' charges, and gives any maximum of the density on a bond between two like atoms of a non-metal or metalloid to those atoms.", "Electrons between the atoms, as in an electride, count as an atom's unless the density has a maximum there."], "structure": {"cell": {"a": 14, "b": 21.038, "c": 3.591}, "sites": [["Y", "2a", 0, 0, 0], ["Y", "4g", 0.3071, 0, 0], ["Y", "4i", 0, 0.1633, 0], ["Y", "4i", 0, 0.3718, 0], ["Y", "8p", 0.2379, 0.1736, 0], ["Cu", "8q", 0.1534, 0.3984, 0.5], ["Al", "2c", 0.5, 0, 0.5], ["Al", "8q", 0.1014, 0.2672, 0.5], ["Al", "8q", 0.1492, 0.069, 0.5]], "relaxed_in": "r²SCAN", "starting_structure": "a calculated one from the Alexandria database"}, "values": {"mean_charges_e": {"Y": 1.43, "Cu": -1.51, "Al": -1.08}, "charges_of_unlike_sites_e": {"Y1": 1.35, "Y2": 1.56, "Y3": 1.34, "Y4": 1.56, "Y5": 1.37, "Al1": -0.65, "Al2": -1.15, "Al3": -1.11}, "mean_basin_volumes_Å3": {"Y": 17.2, "Cu": 22.5, "Al": 27.8}}, "ground_state": {"method": "r²SCAN", "program": "our DFT code", "energy_above_hull_meV_per_atom": 28, "magnetic_order": "none"}, "run_times": {"this_property": ["Our DFT code, r²SCAN single point with Bader charges (24 atoms, 168 k-points): 28 s on 16 vCPUs (AMD EPYC)."]}}